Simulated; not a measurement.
{"formula": "Na3Al(PO4)2", "space_group": "C2/m", "property": "Bader charges", "method": {"name": "r²SCAN, with Bader's analysis of the density", "program": "our DFT code", "known_error": "In our tests on over 100 crystals, our DFT code's and VASP's mean charges of an element differed by 0.01 e in the median, and by about 0.3 e at most, in perchlorates, where our DFT code's match a calculation with all the electrons."}, "notes": ["A Bader charge is not an oxidation state: in a salt it's usually smaller, and in an alloy it also counts how the atoms share the space.", "Our own script averages the atoms' charges, and gives any maximum of the density on a bond between two like atoms of a non-metal or metalloid to those atoms.", "The remaining notes are on the crystal's structure and ground state.", "The gap in r²SCAN is typically 20 to 30% too narrow, by our tests."], "structure": {"cell": {"a": 8.299, "b": 5.211, "c": 6.972, "beta": 90.69}, "sites": [["Na", "2a", 0, 0, 0], ["Na", "4i", 0.3057, 0, 0.7713], ["Al", "2c", 0, 0, 0.5], ["P", "4i", 0.3464, 0, 0.2862], ["O", "4i", 0.2196, 0, 0.4441], ["O", "4i", 0.2673, 0, 0.0905], ["O", "8j", 0.0439, 0.2581, 0.6935]], "relaxed_in": "r²SCAN", "starting_structure": "a calculated one, made by putting other elements into a structure from the Materials Project or the Crystallography Open Database and relaxing it with the learned potential PET-OMat"}, "values": {"mean_charges_e": {"Na": 0.89, "Al": 2.62, "P": 3.88, "O": -1.63}, "mean_basin_volumes_Å3": {"Na": 8.1, "Al": 3.2, "P": 2.7, "O": 14.7}}, "ground_state": {"method": "r²SCAN", "program": "our DFT code", "energy_above_hull_meV_per_atom": 0, "magnetic_order": "none"}, "run_times": {"this_property": ["Our DFT code, r²SCAN single point with Bader charges (14 atoms, 240 k-points): 53 s on 4 vCPUs (Intel Xeon)."]}}